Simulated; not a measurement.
{"material": "amorphous SiO₂/largely crystalline HfO₂ with an oxide layer of 75% B and 25% Ba", "family": "dipole layers between amorphous silica and largely crystalline hafnia", "design": {"dopant": "B", "codopant": "Ba", "share": 25}, "added_cations_1e14_per_cm2": {"B": 5.44, "Ba": 1.81}, "method": "Learned potentials made this structure. NEP89 quenched the two films, and PET-MAD relaxed them, and then, with every mass set to 25 u, melted the middle of the stack at 5000 K, held it at 3200 K for 4.5 ps, cooled it to 1400 K in 9 ps and then to 100 K, and relaxed it. r²SCAN at 500 eV (PAW, Γ point, dipole correction) then relaxed it for up to 12 steps, towards 0.12 eV/Å. Atoms tagged 0 stayed where the potentials put them, and those tagged 2 moved as one body. The undoped stacks' and crystalline oxides' values were calculated beforehand in the DFT code, with the same PAW files. A threshold shift is the vacuum step of a blank, which is the same stack with a layer of HfO₂, less this stack's.", "check_against_measurements": "This method missed its check: for six elements, differences between mean shifts were 0.32 V off, where 0.25 was allowed and predicting no change gives 0.44. That supports a large change's direction, and not its size. The other quantities are unchecked. No measured shift was compared for B. No measured shift was compared for Ba.", "limits": "There is no silicon channel, gate metal or fixed charge, and the layer was put at the interface by hand. The potentials have no explicit long-range electrostatics. PET-MAD's energies favour large dipoles more than r²SCAN's do, so it probably exaggerates differences between layers. The slab's free faces can set its gap. The melt's height is fixed by an assumed volume for each oxide, which the added thickness mostly repeats.", "note": "This is one small glass. Its step scatters from glass to glass by 0.6 to 1.2 V, depending on the layer, so only the mean of many is a prediction. A state's shares are as the DFT code divides it among the atoms, and another division would give other shares.", "zero_of_the_shifts": "The blank only adds HfO₂ to HfO₂, which should shift nothing, yet its vacuum step lies 0.26 ± 0.05 V from that of the stack with no layer, for an unknown cause. So the zero of these shifts is unsure by about that much, and those from the blank were mostly more negative than the measured ones.", "threshold_shift_of_all_cells_V": {"mean": -0.662, "standard_error": 0.083, "cells": 128, "mean_from_the_stack_with_no_layer": -0.397}, "r2SCAN": {"vacuum_step_hafnia_less_silica_eV": -0.319, "slab_gap_eV": 4.507, "highest_filled_state_shares": {"O": 0.95, "Si": 0.0, "Hf": 0.05, "B": 0.0, "Ba": 0.0}, "lowest_empty_state_shares": {"O": 0.61, "Si": 0.16, "Hf": 0.19, "B": 0.01, "Ba": 0.03}, "threshold_shift_V": -1.27, "largest_force_left_eV_per_angstrom": 0.053, "dopants": {"B": {"effective_coordination_number": 2.94, "oxygen_bond_angstrom": 1.377, "share_of_its_oxygens_on_Si": 0.0, "share_of_its_oxygens_on_Hf": 0.71}, "Ba": {"effective_coordination_number": 5.58, "oxygen_bond_angstrom": 2.797, "share_of_its_oxygens_on_Si": 0.29, "share_of_its_oxygens_on_Hf": 0.57}}, "Si_O_Si_bridges": 47, "oxygens_on_one_Si": 2, "O_O_bonds": 0}, "structure_from_the_learned_potentials": {"cell_angstrom": [10.5, 10.5, 29.0], "elements": "O Si O O Si O O O O O O O Si Si O O Si Si O O Si O O O O O O Si Si O Si Si O Si Si Si O Si O O O Si Si O O O O O Si Si O O Si Si O O O O O O Si O O O O Si O O O O Si O O O O Hf O O Hf O O O O O O O Hf O O O O O O Hf O O O O Hf O O O Hf Hf O O Hf Hf O O O O O O O O Hf O Hf O Hf Hf O Hf O Hf O Hf O Hf Hf O Hf O O Hf O Hf Hf O O Hf O Hf O B B O O B O Ba O B B O O Ba O O O O B", "tags": "1110101000100111000001001001111110110001010111110001001000010100101100101222221122111122212121221122121111222111111212221222212121112121222112111111111111111111111", "positions_angstrom": [[2.161, 5.377, 10.038], [1.925, 8.055, 11.991], [10.121, 1.633, 11.44], [10.174, 3.996, 5.267], [5.869, 1.675, 11.772], [6.128, 1.006, 5.745], [5.587, 1.629, 10.171], [4.032, 7.667, 8.368], [0.287, 7.834, 7.583], [8.171, 8.088, 7.933], [5.047, 0.379, 12.382], [9.475, 1.37, 5.658], [5.433, 10.312, 6.639], [3.308, 4.296, 9.557], [9.828, 8.429, 9.905], [8.428, 7.453, 12.002], [9.619, 8.668, 8.333], [2.504, 10.096, 6.901], [2.319, 4.42, 5.646], [2.261, 8.677, 6.099], [0.765, 8.012, 6.039], [6.862, 7.085, 9.963], [1.303, 0.606, 6.528], [10.314, 9.224, 5.428], [8.413, 6.039, 15.496], [5.412, 8.695, 6.322], [7.575, 3.194, 5.569], [2.24, 5.173, 13.18], [4.68, 9.355, 11.91], [4.713, 4.524, 10.302], [6.868, 7.103, 11.579], [8.673, 1.062, 11.169], [10.275, 4.171, 9.874], [4.936, 7.294, 7.064], [5.086, 4.605, 11.901], [1.202, 4.171, 10.608], [6.409, 2.52, 7.871], [6.594, 1.3, 8.932], [6.242, 6.45, 7.511], [2.357, 3.028, 10.168], [8.523, 5.543, 8.491], [9.449, 8.631, 11.463], [10.264, 0.127, 6.312], [8.06, 1.137, 9.62], [1.235, 4.215, 12.238], [3.183, 8.982, 12.548], [6.339, 5.629, 12.039], [5.829, 8.235, 12.163], [9.132, 2.937, 5.976], [0.816, 5.0, 5.899], [6.099, 10.469, 8.122], [2.242, 7.978, 10.4], [6.217, 2.586, 6.246], [9.75, 4.507, 8.365], [1.795, 6.72, 12.898], [9.269, 3.171, 7.58], [0.504, 5.069, 7.497], [4.152, 6.164, 6.188], [0.719, 6.55, 5.335], [4.406, 9.407, 10.312], [3.755, 4.588, 6.418], [3.776, 5.121, 12.679], [2.544, 9.824, 8.493], [3.454, 4.271, 7.982], [0.437, 8.742, 12.201], [7.463, 6.754, 8.504], [5.281, 3.059, 12.386], [7.445, 1.677, 12.081], [3.888, 0.28, 6.498], [4.923, 3.544, 5.92], [3.294, 8.691, 9.378], [9.679, 10.195, 7.775], [2.497, 9.962, 14.982], [2.77, 2.463, 21.713], [0.045, 2.455, 21.908], [4.175, 7.704, 22.203], [2.803, 0.706, 23.664], [8.054, 0.707, 23.664], [10.472, 4.16, 18.368], [6.763, 7.715, 18.932], [0.038, 5.951, 21.912], [8.048, 4.206, 23.678], [1.427, 0.552, 19.559], [6.675, 4.43, 19.705], [6.139, 9.8, 16.99], [4.343, 6.112, 18.198], [9.421, 4.202, 22.203], [2.798, 4.203, 23.673], [0.364, 0.7, 23.722], [9.066, 5.824, 17.86], [2.762, 5.949, 21.716], [6.465, 7.346, 16.028], [8.012, 5.949, 21.718], [7.907, 6.05, 19.579], [8.021, 2.465, 21.717], [0.045, 9.45, 21.904], [6.292, 2.45, 18.236], [1.18, 2.56, 17.873], [1.512, 2.454, 23.295], [8.051, 7.702, 23.668], [3.838, 7.678, 20.188], [5.61, 7.709, 23.733], [5.212, 7.849, 17.459], [10.389, 0.788, 18.282], [9.194, 0.734, 20.077], [9.172, 4.261, 20.024], [4.174, 4.206, 22.203], [6.763, 2.457, 23.3], [5.291, 9.454, 21.911], [3.691, 2.6, 18.018], [9.315, 9.622, 18.014], [1.858, 5.121, 17.581], [9.086, 7.655, 20.136], [3.912, 4.186, 20.047], [2.017, 1.772, 15.376], [0.36, 7.703, 23.728], [5.162, 4.139, 18.356], [5.614, 0.706, 23.725], [9.426, 7.7, 22.2], [5.607, 4.206, 23.732], [8.052, 9.36, 19.506], [4.18, 0.708, 22.199], [2.799, 7.702, 23.67], [6.758, 5.955, 23.303], [5.296, 2.458, 21.91], [7.768, 2.43, 19.6], [5.288, 5.957, 21.917], [2.668, 9.295, 19.645], [2.769, 9.453, 21.715], [2.707, 5.984, 19.493], [2.496, 3.571, 16.35], [9.176, 2.462, 18.157], [1.511, 9.45, 23.295], [1.606, 7.701, 18.992], [8.021, 9.453, 21.716], [2.469, 2.462, 19.633], [0.357, 4.201, 23.729], [9.431, 0.702, 22.198], [6.761, 9.454, 23.297], [3.933, 0.841, 20.036], [4.864, 9.545, 14.945], [1.507, 5.95, 23.299], [6.734, 0.422, 19.521], [5.129, 0.781, 18.27], [6.497, 4.854, 17.003], [1.885, 0.461, 15.772], [7.033, 6.258, 15.486], [8.63, 9.984, 11.641], [2.079, 4.623, 14.661], [3.59, 9.123, 15.312], [1.378, 4.255, 19.881], [0.83, 7.68, 16.558], [3.46, 8.005, 16.056], [5.687, 4.709, 15.896], [9.107, 5.389, 16.485], [4.002, 9.46, 18.206], [4.886, 1.068, 16.222], [1.748, 1.37, 12.642], [10.074, 4.486, 16.297], [6.178, 5.339, 14.792], [4.466, 4.112, 16.12], [1.065, 0.006, 16.751], [5.378, 10.355, 15.952]]}, "structure_after_r2SCAN": {"cell_angstrom": [10.5, 10.5, 29.0], "elements": "O Si O O Si O O O O O O O Si Si O O Si Si O O Si O O O O O O Si Si O Si Si O Si Si Si O Si O O O Si Si O O O O O Si Si O O Si Si O O O O O O Si O O O O Si O O O O Si O O O O Hf O O Hf O O O O O O O Hf O O O O O O Hf O O O O Hf O O O Hf Hf O O Hf Hf O O O O O O O O Hf O Hf O Hf Hf O Hf O Hf O Hf O Hf Hf O Hf O O Hf O Hf Hf O O Hf O Hf O B B O O B O Ba O B B O O Ba O O O O B", "tags": "1110101000100111000001001001111110110001010111110001001000010100101100101222221122111122212121221122121111222111111212221222212121112121222112111111111111111111111", "positions_angstrom": [[2.117, 5.413, 9.988], [1.888, 8.157, 11.958], [10.133, 1.639, 11.398], [10.174, 3.996, 5.267], [5.887, 1.709, 11.761], [6.128, 1.006, 5.745], [5.589, 1.65, 10.163], [4.032, 7.667, 8.368], [0.287, 7.834, 7.583], [8.171, 8.088, 7.933], [5.094, 0.4, 12.368], [9.475, 1.37, 5.658], [5.433, 10.312, 6.639], [3.283, 4.334, 9.556], [9.804, 8.434, 9.906], [8.384, 7.483, 12.006], [9.619, 8.668, 8.333], [2.504, 10.096, 6.901], [2.319, 4.42, 5.646], [2.261, 8.677, 6.099], [0.765, 8.012, 6.039], [6.849, 7.061, 9.97], [1.303, 0.606, 6.528], [10.314, 9.224, 5.428], [7.766, 6.65, 15.554], [5.412, 8.695, 6.322], [7.575, 3.194, 5.569], [2.13, 5.257, 13.158], [4.653, 9.402, 11.903], [4.664, 4.593, 10.333], [6.825, 7.118, 11.589], [8.681, 1.087, 11.147], [10.25, 4.165, 9.867], [4.936, 7.294, 7.064], [5.018, 4.627, 11.939], [1.176, 4.204, 10.59], [6.409, 2.52, 7.871], [6.594, 1.3, 8.932], [6.242, 6.45, 7.511], [2.345, 3.07, 10.174], [8.523, 5.543, 8.491], [9.405, 8.658, 11.457], [10.264, 0.127, 6.312], [8.063, 1.147, 9.599], [1.154, 4.291, 12.206], [3.126, 9.108, 12.524], [6.262, 5.669, 12.095], [5.782, 8.258, 12.161], [9.132, 2.937, 5.976], [0.816, 5.0, 5.899], [6.099, 10.469, 8.122], [2.22, 8.03, 10.378], [6.217, 2.586, 6.246], [9.75, 4.507, 8.365], [1.811, 6.798, 12.792], [9.269, 3.171, 7.58], [0.504, 5.069, 7.497], [4.152, 6.164, 6.188], [0.719, 6.55, 5.335], [4.41, 9.419, 10.3], [3.755, 4.588, 6.418], [3.676, 5.019, 12.739], [2.544, 9.824, 8.493], [3.454, 4.271, 7.982], [0.387, 8.795, 12.188], [7.463, 6.754, 8.504], [5.287, 3.083, 12.378], [7.466, 1.736, 12.051], [3.888, 0.28, 6.498], [4.923, 3.544, 5.92], [3.3, 8.702, 9.373], [9.679, 10.195, 7.775], [1.758, 10.308, 14.942], [2.077, 2.946, 21.719], [-0.649, 2.938, 21.913], [3.481, 8.187, 22.209], [2.109, 1.189, 23.67], [7.361, 1.19, 23.67], [9.804, 4.617, 18.326], [6.1, 8.192, 18.931], [-0.655, 6.434, 21.918], [7.355, 4.689, 23.684], [0.742, 1.017, 19.566], [6.006, 4.905, 19.782], [5.444, 10.296, 17.002], [3.672, 6.587, 18.235], [8.728, 4.685, 22.209], [2.105, 4.686, 23.679], [-0.33, 1.183, 23.728], [8.457, 6.342, 17.883], [2.068, 6.432, 21.722], [5.749, 7.885, 16.002], [7.318, 6.432, 21.723], [7.245, 6.518, 19.58], [7.328, 2.948, 21.723], [-0.649, 9.933, 21.91], [5.636, 2.937, 18.273], [0.518, 2.998, 17.858], [0.818, 2.937, 23.301], [7.358, 8.185, 23.674], [3.152, 8.159, 20.187], [4.916, 8.192, 23.739], [4.535, 8.323, 17.496], [9.715, 1.251, 18.28], [8.525, 1.22, 20.071], [8.503, 4.729, 20.002], [3.481, 4.689, 22.208], [6.07, 2.94, 23.306], [4.597, 9.937, 21.917], [3.041, 3.052, 18.07], [8.63, 10.095, 18.01], [1.239, 5.526, 17.546], [8.405, 8.129, 20.139], [3.22, 4.663, 20.063], [1.42, 2.135, 15.39], [-0.334, 8.186, 23.734], [4.516, 4.627, 18.433], [4.921, 1.189, 23.731], [8.733, 8.183, 22.206], [4.914, 4.689, 23.737], [7.378, 9.826, 19.512], [3.487, 1.19, 22.205], [2.106, 8.185, 23.676], [6.065, 6.438, 23.309], [4.602, 2.941, 21.916], [7.124, 2.914, 19.609], [4.594, 6.44, 21.922], [1.987, 9.76, 19.649], [2.075, 9.936, 21.72], [2.024, 6.454, 19.489], [1.941, 3.935, 16.413], [8.513, 2.931, 18.14], [0.817, 9.933, 23.301], [0.937, 8.166, 18.969], [7.327, 9.936, 21.721], [1.78, 2.923, 19.655], [-0.337, 4.684, 23.735], [8.738, 1.185, 22.203], [6.068, 9.937, 23.303], [3.248, 1.31, 20.046], [4.144, 10.08, 14.955], [0.814, 6.433, 23.305], [6.06, 0.888, 19.534], [4.468, 1.262, 18.304], [5.898, 5.443, 17.136], [1.206, 0.846, 15.777], [6.378, 6.807, 15.52], [8.583, 10.011, 11.615], [1.759, 4.861, 14.638], [2.915, 9.548, 15.314], [0.69, 4.722, 19.853], [0.105, 8.165, 16.56], [2.812, 8.447, 16.067], [5.119, 5.208, 16.016], [8.45, 5.928, 16.501], [3.324, 9.934, 18.211], [4.209, 1.585, 16.244], [1.716, 1.47, 12.741], [9.388, 5.006, 16.271], [5.584, 5.803, 14.882], [3.936, 4.545, 16.255], [0.41, 0.408, 16.777], [4.678, 10.861, 15.98]]}, "run_times": ["melt and quench of 2 cells with the learned potential PET-MAD, 64 runs (163 atoms): 2,264 to 5,945 s each on 4 vCPUs (AMD EPYC, Intel Xeon).", "r²SCAN relaxation, 128 runs (163 atoms): 100 to 1,123 s each on 16 vCPUs (AMD EPYC, Intel Xeon).", "HSE06 single point, 4 runs (163 atoms): 363 to 443 s each on 16 vCPUs (AMD EPYC)."]}